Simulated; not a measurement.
{"formula": "CH6MnN10", "space_group": "P2_1/c", "property": "refractive index and optical absorption", "method": {"name": "r²SCAN+rVV10 by independent particles, moved to HSE06's gap, without excitons, local fields, phonons or spin–orbit coupling", "program": "dft", "known_error": "We have no test on magnets, and in our tests on 54 other crystals with direct gaps over 1.2 eV, it missed the refractive index measured below the gap by 3% on average."}, "notes": ["In a magnet one shift for all transitions is crude, and those within an ion's own shell, which colour many such crystals, are missing.", "The onsets share the error of HSE06's gap. We have no test on such magnets, and in our tests on 44 magnetic insulators of 3d metals HSE06 missed the measured gap by 0.7 eV on average.", "The remaining notes are on the crystal's structure and ground state.", "r²SCAN makes azides too stable beside N₂. So an azide can seem stable though the real one would release energy by giving off N₂.", "Without a U, the gap in r²SCAN+rVV10 of a compound with moments on an open d shell can be several times too narrow.", "r²SCAN+rVV10 can choose the wrong magnetic order, or give one to a crystal that really has none."], "caution": "The crystal's structure or ground state is in some doubt; see the notes after the results.", "structure": {"cell": {"a": 6.05, "b": 6.921, "c": 18.27, "beta": 101.86}, "sites": [["Mn", "4e", 0.1329, 0.2441, 0.3829], ["C", "4e", 0.3978, 0.2107, 0.666], ["N", "2a", 0, 0, 0], ["N", "2c", 0, 0, 0.5], ["N", "4e", 0.034, 0.5363, 0.2665], ["N", "4e", 0.0722, -0.0098, 0.4452], ["N", "4e", 0.1102, 0.0665, 0.2852], ["N", "4e", 0.1554, 0.0824, 0.9857], ["N", "4e", 0.1752, 0.5003, 0.3196], ["N", "4e", 0.2292, 0.6941, 0.6448], ["N", "4e", 0.3686, 0.7503, 0.6142], ["N", "4e", 0.4951, 0.7331, 0.9], ["N", "4e", 0.491, 0.1937, 0.4167], ["H", "4e", 0.2366, 0.1371, 0.6484], ["H", "4e", 0.3485, 0.6875, 0.3841], ["H", "4e", 0.3714, 0.1465, 0.1873], ["H", "4e", 0.4574, 0.6003, 0.9194], ["H", "4e", 0.3984, 0.195, 0.0572], ["H", "4e", 0.5112, 0.1275, 0.7084]], "relaxed_in": "r²SCAN+rVV10", "starting_structure": "a measured one from the Crystallography Open Database"}, "values": {"refractive_index_at_long_wavelengths": 1.88, "electronic_permittivity": 3.54, "refractive_index_at_589_nm": 1.95, "refractive_index_at_589_nm_by_polarisation": {"along b": 1.7, "at 46° from c": 1.96, "at 34° from a": 2.15}, "birefringence_at_long_wavelengths": 0.409, "birefringence_at_589_nm": 0.455, "abbe_number": 18, "onset_of_direct_absorption_at_1_per_μm_eV": 4.11, "onset_above_band_gap_eV": 0.12, "onset_of_direct_absorption_at_10_per_μm_eV": 4.26, "direct_absorption_at_589_nm_per_μm": 0, "efficiency_of_an_ideal_solar_cell_0.5_μm_thick_by_direct_absorption_percent": 0.0}, "ground_state": {"method": "r²SCAN+rVV10", "program": "dft", "energy_above_hull_meV_per_atom": 297, "magnetic_order": "antiferromagnetic"}, "notes_on_the_results": {"notes": ["Every transition is moved up by 1.26 eV, which makes the least direct gap 4.07 eV, as in HSE06. The band gap in HSE06 is 4.00 eV, and without phonons nothing is absorbed between the two.", "The transition across r²SCAN+rVV10's least direct gap is weak: its Kane energy 2|p|²/m is 0.04 eV, as a mean over polarisations. That is summed over the 2 transitions within about 0.03 eV of the lowest. The first transition at that point whose mean Kane energy is 1 eV or more lies 0.61 eV higher.", "The polarisations' onsets lie close together: their spread, from where one reaches 1 per μm to where all do, is 0.05 eV.", "Up to 11 eV, the mean ε₂, smoothed by 0.1 eV, has peaks of 3.0 at 4.7 eV, 4.4 at 5.6 eV and 5.8 at 7.4 eV.", "The remaining notes are on the crystal's structure and ground state.", "Its volume ends 7% smaller than in the measured structure from which it began."]}, "run_times": {"this_property": ["HSE06 single point with band energies (144 atoms, 4 k-points, bands at 3 k-points, spin-polarised): 2.4 min on 32 vCPUs (AMD EPYC).", "r²SCAN+rVV10 single point with independent-particle optics (144 atoms, 24 k-points, 12-point k-mesh for the optics, 695 bands, k·p interpolation between the k-points, spin-polarised): 4.0 min on 16 vCPUs (AMD EPYC).", "r²SCAN+rVV10 single point with independent-particle optics (144 atoms, 24 k-points, 1 k-point for the optics, 242 empty bands, spin-polarised): 4.1 min on 16 vCPUs (AMD EPYC).", "Together these used 3.4 vCPU-hours."]}}